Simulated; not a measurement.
{"formula": "LaCuOSe", "space_group": "P4/nmm", "property": "relaxed structure and ground state", "method": {"name": "LAK", "program": "VASP 6.6.1", "in_general": "The crystal is relaxed with density functional theory in VASP, a plane-wave PAW code, using LAK, a meta-GGA functional, with spin. DFT starts from a learned potential's guess (PET-MAD or PET-OMat) where that lies near the starting structure, and from the starting structure too where the guess goes far. A few collinear magnetic orders are tried wherever a moment survives, and the relaxation keeps the starting symmetry unless such an order lowers it. All this is at 0 K, for perfectly ordered crystals, without zero-point energy, spin–orbit coupling, a Hubbard U or long-range dispersion forces. VASP gives the energies, forces and stresses, and our own optimiser moves the atoms and the cell, with the stress corrected for the finite cutoff."}, "values": {"volume_Å3_per_atom": 19.03, "density_g_per_cm3": 6.49, "formation_energy_eV_per_atom": -2.199, "band_gap_eV": 2.02, "least_direct_gap_eV": 2.02, "magnetic_order": "none"}, "structure": {"origin_choice": 2, "cell": {"a": 4.102, "c": 9.047}, "sites": [["La", "2c", 0.25, 0.25, 0.3626], ["Cu", "2a", 0.75, 0.25, 0], ["O", "2b", 0.75, 0.25, 0.5], ["Se", "2c", 0.25, 0.25, 0.8327]], "relaxed_in": "LAK", "starting_structure": "a measured one from the Crystallography Open Database", "before_relaxation": {"space_group": "P4/nmm", "origin_choice": 2, "cell": {"a": 4.067, "c": 8.798}, "sites": [["La", "2c", 0.25, 0.25, 0.3602], ["Cu", "2a", 0.75, 0.25, 0], ["O", "2b", 0.75, 0.25, 0.5], ["Se", "2c", 0.25, 0.25, 0.8302]]}}, "measured": ["Measured at an unlisted temperature: a = 4.067 Å and c = 8.798 Å (Ueda and Hosono, Thin Solid Films 411, 115, 2002; COD 1532344). The relaxed volume is 4.6% larger. In the measured cell, the relaxed fractional coordinates put every atom within 0.03 Å of its measured place."], "notes_on_the_results": {"notes": ["Relaxed LaCuOSe: space group P4/nmm, 8 atoms in the primitive cell, 19.03 Å³ per atom, 6.49 g/cm³", "Neighbours: La has 4 O at 2.40 Å and 4 Se at 3.40 Å. Cu has 4 Se at 2.55 Å and 4 Cu at 2.90 Å [CuSe₄ tetrahedron]. O has 4 La at 2.40 Å. Se has 4 Cu at 2.55 Å and 4 La at 3.40 Å. The shortest La–La distance is 3.82 Å and La–Cu 3.87 Å.", "Formation energy: −2.199 eV per atom, from double hcp La (space group P6_3/mmc, antiferromagnetic in LAK, unlike the real metal), fcc Cu (space group Fm-3m), O₂ molecules and trigonal Se (space group P3_121).", "Magnetism: no moments survive from a start with parallel spins.", "Band gap (LAK): 2.02 eV, direct, at Γ."]}, "run_times": {"this_calculation": ["VASP, LAK single point, 2 runs (8 atoms): 85 s (32 k-points, spin-polarised, light settings) and 4.9 min (128 k-points) on 4 vCPUs (AMD EPYC).", "The learned potential PET-OMat, finite-difference Hessian to precondition DFT's relaxation (8 atoms): 22 s on 4 vCPUs (AMD EPYC).", "VASP, LAK relaxation (8 atoms, 32 k-points, 4 steps): 3.3 min on 4 vCPUs (AMD EPYC).", "VASP, LAK single point with band energies (8 atoms, 64 k-points, bands at 66 k-points): 5.9 min on 4 vCPUs (AMD EPYC).", "Together these used 64 vCPU-minutes."]}}